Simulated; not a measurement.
{"formula": "Sn3Br5F", "space_group": "C2/m", "property": "Mössbauer parameters", "of": {"nucleus": "119Sn"}, "method": {"name": "r²SCAN+rVV10", "program": "dft", "known_error": "In our tests its isomer shifts missed 27 measured ones by 0.12 mm/s on average, and its splittings were typically a quarter off, and too large for tin(II)."}, "notes": ["The parameters are for atoms at rest. Velocities are for the γ ray of 23.87 keV. The splitting has the sign of eQVzz, for the excited level's tabulated quadrupole moment Q of −132 mb (Stone, IAEA, INDC(NDS)-0833, 2021). A site's number counts its element's sites in the structure's order.", "The isomer shift is against CaSnO₃ or SnO₂, from the density at the nucleus by a straight line that is fitted to the measured shifts of 27 sites. How well it ranks similar crystals hasn't been tested.", "Spin–orbit coupling is left out, which can move the gradients at and beside Sn. In our tests it moved some heavy elements' by next to nothing, and Bi's in Bi₂Se₃ by over half.", "The remaining notes are on the crystal's structure and ground state.", "The gap of a halide in r²SCAN+rVV10 is typically 25 to 35% too narrow, by our tests."], "caution": "The crystal's structure or ground state is in some doubt; see the notes after the results.", "values": {"sites": {"Sn1": {"isomer_shift_mm_per_s": 4.29, "quadrupole_splitting_mm_per_s": -1.58, "Vzz_1e21_V_per_m2": 19.0, "asymmetry": 0.08, "Vzz_axis": "along c"}, "Sn2": {"isomer_shift_mm_per_s": 4.28, "quadrupole_splitting_mm_per_s": -0.8, "Vzz_1e21_V_per_m2": 9.18, "asymmetry": 0.57, "Vzz_axis": "towards a neighbouring F"}, "Sn3": {"isomer_shift_mm_per_s": 4.1, "quadrupole_splitting_mm_per_s": 0.91, "Vzz_1e21_V_per_m2": -11.0, "asymmetry": 0.03, "Vzz_axis": "at 61° to its shortest bond (to F)"}, "Sn4": {"isomer_shift_mm_per_s": 4.03, "quadrupole_splitting_mm_per_s": 1.19, "Vzz_1e21_V_per_m2": -14.2, "asymmetry": 0.27, "Vzz_axis": "towards a neighbouring Br"}}, "mean_isomer_shift_mm_per_s": 4.14}, "structure": {"cell": {"a": 12.759, "b": 9.795, "c": 9.748, "beta": 108.75}, "sites": [["Sn", "2a", 0, 0, 0], ["Sn", "2c", 0, 0, 0.5], ["Sn", "4i", 0.2582, 0, 0.3755], ["Sn", "4i", 0.3452, 0, 0.8283], ["Br", "4g", 0, 0.2926, 0], ["Br", "4i", 0.2409, 0, 0.0847], ["Br", "4i", 0.4715, 0, 0.6581], ["Br", "8j", 0.1801, 0.1985, 0.6351], ["F", "4i", 0.0718, 0, 0.2898]], "relaxed_in": "r²SCAN+rVV10", "starting_structure": "a calculated one from the Alexandria database"}, "ground_state": {"method": "r²SCAN+rVV10", "program": "dft", "energy_above_hull_meV_per_atom": 122, "magnetic_order": "none"}, "notes_on_the_results": {"notes": ["By Löwdin's projections, Sn1's valence shell holds 1.95 s and 1.28 p electrons, of which the p orbital along the axis of Vzz holds 0.27 electrons, and the two across it 0.50 each on average; Sn3's valence shell holds 1.93 s and 1.32 p electrons, of which the p orbital along the axis of Vzz holds 0.51 electrons, and the two across it 0.40 each on average; Sn4's valence shell holds 1.93 s and 1.50 p electrons, of which the p orbital along the axis of Vzz holds 0.56 electrons, and the two across it 0.47 each on average. These counts move charge from anions to cations, so they compare only between sites with like neighbours, and to about 0.03 electron. In our tests such counts followed large changes of a gradient, but not always those of about 10%. In a few test crystals an s electron was worth about +3.6 mm/s of shift, and a p electron −0.4.", "The remaining notes are on the crystal's structure and ground state.", "The crystal's relaxation moved far from the starting structure."]}, "run_times": {"this_property": ["r²SCAN+rVV10 single point with electric field gradients (18 atoms, 75 k-points): 14 s on 16 vCPUs (Intel Xeon).", "r²SCAN+rVV10 single point (18 atoms, 75 k-points): 37 s on 16 vCPUs (Intel Xeon).", "Together these used 14 vCPU-minutes."]}}